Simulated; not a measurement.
{"formula": "Ba2NiReO6", "space_group": "Fm-3m", "property": "Bader charges", "method": {"name": "r²SCAN+U (U = 2.4 eV on Ni), with Bader's analysis of the density", "program": "our DFT code", "known_error": "In our tests on over 100 crystals, our DFT code's and VASP's mean charges of an element differed by 0.01 e in the median, and by about 0.3 e at most, in perchlorates, where our DFT code's match a calculation with all the electrons."}, "notes": ["A Bader charge is not an oxidation state: in a salt it's usually smaller, and in an alloy it also counts how the atoms share the space.", "Our own script averages the atoms' charges, and gives any maximum of the density on a bond between two like atoms of a non-metal or metalloid to those atoms.", "Electrons between the atoms, as in an electride, count as an atom's unless the density has a maximum there.", "The values leave out spin–orbit coupling.", "The remaining notes are on the crystal's structure and ground state.", "The magnetic orders were compared without spin–orbit coupling, which is strong on Re, and can change which is lowest.", "r²SCAN+U can choose the wrong magnetic order, or give one to a crystal that really has none."], "caution": "The crystal's structure or ground state is in some doubt; see the notes after the results.", "values": {"mean_charges_e": {"Ba": 1.6, "Ni": 1.39, "Re": 2.77, "O": -1.23}, "mean_basin_volumes_Å3": {"Ba": 20.7, "Ni": 8.8, "Re": 9.2, "O": 11.9}}, "structure": {"cell": {"a": 8.061}, "sites": [["Ba", "8c", 0.25, 0.25, 0.25], ["Ni", "4a", 0, 0, 0], ["Re", "4b", 0.5, 0.5, 0.5], ["O", "24e", 0.2611, 0, 0]], "relaxed_in": "r²SCAN+U (U = 2.4 eV on Ni)", "starting_structure": "a calculated one from the Materials Project"}, "ground_state": {"method": "r²SCAN+U", "program": "our DFT code", "energy_above_hull_meV_per_atom": 29, "magnetic_order": "ferromagnetic"}, "notes_on_the_results": {"notes": ["The remaining notes are on the crystal's structure and ground state.", "The lowest calculated mixture of competing phases rests on the fitted energy of Ni, with which that metal's compounds are usually off by 0.1 eV for each of its atoms, and seldom by over 0.3. Alloys and other metal-rich compounds of Ni are left out in r²SCAN+U, and one of them might lower the mixture.", "The Re ions lie on a symmetry axis and, by a rough count from the net moment, may have their d level partly filled. Uniform strains that split it led to no clearly lower state, but no run started from a Jahn–Teller distortion that alternates from ion to ion. So r²SCAN+U could have missed a gap that needs such a distortion, or an order of the orbitals or charges.", "The crystal comes out as a metal with its U, which suits insulators: a U favours moments, and an order of charges or orbitals that would open a gap can be missed.", "Spin–orbit coupling takes the ground state's density of states at the Fermi level from 0.49 to 0.32 per eV per atom."]}, "run_times": {"this_property": ["Our DFT code, r²SCAN+U single point with Bader charges (10 atoms, 9×9×9 k-mesh, spin-polarised): 38 s on 4 vCPUs (AMD EPYC)."]}}